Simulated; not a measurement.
{"formula": "Tl2Tm2PaSe6", "space_group": "C2/m", "property": "relaxed structure and formation energy", "method": {"name": "r²SCAN+rVV10", "program": "our DFT code", "known_error": "On compounds of Pa to Cm in our tests, with or without rVV10, it missed over 50 measured formation enthalpies by 0.07 to 0.08 eV per atom and 147 volumes by 2.2% on average. Its competing phases and elements may have used any of our builds. Put on one zero, their energies agreed within 0.13 meV per atom in nine of ten, but about one magnetic run in fifty ended in another state."}, "notes": ["A learned potential took the relaxation's first steps, and DFT finished it. No distortion of lower symmetry was looked for, except any that an order of spins or orbitals brings, so the crystal may be unstable against one.", "The values with spin–orbit coupling rest on a further run, with no atom moved and the spins started along c. All the others leave it out. With Pa to Cm we haven't tested the coupling's effect on the formation energy against measurement, and it can differ much between functionals and between programs.", "The hull is built from a list of measured and predicted phases of these elements, in the same method. Most of those were relaxed by a learned potential and then loosely by DFT, which in a few left the potential's cell as it was.", "A label such as Se1 counts that element's sites, in the structure's order.", "Our list of phases has no other structure of this formula, so none was compared.", "Few compounds of Pa have been made, so a missing competing phase is likelier than usual.", "Tm is calculated as trivalent, with its 4f electrons held in the core, so their moment and levels are left out. Its PAW file is pslibrary's, regenerated with an added f projector that was set by agreement with VASP.", "Holding 4f in the core leaves false steps in formation energy from one lanthanide to the next. The energy above the hull mostly cancels these steps. A frozen 4f shell overstates the lanthanides' contraction. In our r²SCAN tests against measured cells, insulators' volumes were typically 2% too large with Pr or Nd and 1 to 2% too small with Dy to Tm, against 0.5% too large with Y, La or Lu. Tm's empty 4f level may really lie below the conduction band, and narrow the gap.", "A partly filled 5f shell has several states in r²SCAN, and a calculation can end in one that is up to 0.1 eV per atom above the lowest, with another gap and another ranking of the magnetic orders.", "The moments on protactinium are the spins alone, without the orbital moment, which opposes the spin and is usually as large or larger. The real moments on protactinium, and their order, may be quite different, or they may vanish.", "Protactinium has no stable isotope, so this crystal is radioactive.", "In our tests on compounds of Th, Pa and U, spin–orbit coupling's change in the formation energy was up to 0.08 eV per atom more positive in VASP than in our DFT code.", "With spin–orbit coupling a gap in r²SCAN+rVV10 is usually too narrow, so it needn't be nearer the real one than the gap without.", "Its values with spin–orbit coupling are our DFT code's without it, plus the changes that VASP finds in r²SCAN, since our DFT code can't add it with our PAW files that hold 4f electrons in the core.", "r²SCAN+rVV10 can choose the wrong magnetic order, or give one to a crystal that really has none."], "caution": "Some of these results are doubtful; see the notes after them.", "values": {"formation_energy_eV_per_atom": -1.584, "energy_above_hull_meV_per_atom": 24, "band_gap_eV": 0.75, "gap_is_direct": false, "least_direct_gap_eV": 0.77, "density_g_per_cm3": 7.17, "volume_Å3_per_atom": 30.54, "magnetic_order_without_4f_moments": "ferromagnetic", "kind_of_order_is_decided_in_this_method": false, "net_moment_without_4f_moments_μB_per_formula_unit": 1.0, "formation_energy_with_spin_orbit_eV_per_atom": -1.549, "band_gap_with_spin_orbit_eV": 0.58, "dimensions_of_bonding": 3, "is_polar": false, "nearest_neighbours_Å": {"Tm–Se": 2.82, "Pa–Se": 2.86, "Tl–Se": 3.28}, "neighbours": {"Tl": "6 Se (2 at 3.28, 2 at 3.29 and 2 at 3.30 Å) [TlSe₆ octahedron, angles 76 to 104°]", "Tm": "6 Se (2 at 2.82 and 4 at 2.83 Å) [TmSe₆ octahedron]", "Pa": "6 Se at 2.86 Å [PaSe₆ octahedron]", "Se1": "2 Tm at 2.83 Å, 1 Pa at 2.86 Å and 2 Tl at 3.29 Å", "Se2": "2 Tm at 2.82 and 2.83 Å, 1 Pa at 2.86 Å and 2 Tl at 3.28 and 3.30 Å"}, "lowest_mixture_of_other_formulas": [{"formula": "TlTmSe2", "space_group": "R-3m", "share_of_atoms": 0.727, "formation_energy_eV_per_atom": -1.597, "structure_is_from": "the Materials Project"}, {"formula": "PaSe2", "space_group": "Pnma", "share_of_atoms": 0.273, "formation_energy_eV_per_atom": -1.637, "structure_is_by_analogy": true}], "energy_above_that_mixture_meV_per_atom": 24}, "structure": {"cell": {"a": 7.079, "b": 12.301, "c": 8.07, "beta": 107.03}, "sites": [["Tl", "4g", 0, 0.1657, 0], ["Tm", "4h", 0, 0.3329, 0.5], ["Pa", "2c", 0, 0, 0.5], ["Se", "4i", 0.2699, 0, 0.2962], ["Se", "8j", 0.2359, 0.1684, 0.7034]], "relaxed_in": "r²SCAN+rVV10", "before_relaxation": {"source": "a calculated one from the Alexandria database", "space_group": "C2/m", "cell": {"a": 7.14, "b": 12.386, "c": 8.223, "beta": 106.88}, "sites": [["Tl", "4g", 0, 0.1662, 0], ["Tm", "4h", 0, 0.3329, 0.5], ["Pa", "2c", 0, 0, 0.5], ["Se", "4i", 0.2673, 0, 0.2991], ["Se", "8j", 0.2334, 0.1675, 0.7006]]}}, "notes_on_the_results": {"notes": ["Through its 6 Se, Tl shares edges with 3 Tl, 4 Tm and 2 Pa, and corners with 4 Tm and 2 Pa. Through its 6 Se, Tm shares edges with 4 Tl, 3 Tm and 3 Pa, and corners with 4 Tl. Through its 6 Se, Pa shares edges with 4 Tl and 6 Tm, and corners with 4 Tl.", "The formation energy is relative to hcp Tl, hcp Tm (taken without spin, though weak 5d moments would lower that metal by about 25 meV per atom in r²SCAN with 4f frozen), tetragonal Pa and trigonal Se.", "The magnetic order is undecided, since the lowest states are too close to rank with confidence.", "The band gap is indirect, from Γ to a point near k = (0.15, 1, −0.3). Both edges of the gap belong to the majority spin. The least direct gap within one spin lies at a point near k = (0.14, 1, −0.28). r²SCAN puts the filled 5f levels of protactinium too high and the empty ones too low, so the real gap may be much wider than r²SCAN's. Here k is in the reciprocal axes of the conventional cell.", "In VASP's r²SCAN, the gap with spin–orbit coupling is 0.66 eV, against 0.83 eV without it. Spin–orbit coupling changes the gap by at most a third, and on average narrows the direct gaps by under a third of the least one, so the bands are taken not to be inverted by it. Its band edges weren't searched for again with spin–orbit coupling, so its gap with that may be too wide."]}, "run_times": {"relaxation_and_ground_state": ["The learned potential PET-OMat, first guess at the structure, which DFT may not use (11 atoms): 9 s on 4 vCPUs (AMD EPYC).", "Our DFT code, r²SCAN+rVV10 single point, 6 runs (11 atoms): from 8 s (40 k-points, light settings) to 16 s (30 k-points, spin-polarised) on 4 vCPUs (AMD EPYC), summing to 74 s.", "Our DFT code, r²SCAN+rVV10 single point, 6 runs (spin-polarised): from 10 s (22 atoms, 20 k-points, light settings) to 16 s (11 atoms, 144 k-points) on 16 vCPUs (AMD EPYC), summing to 74 s.", "Our DFT code, r²SCAN+rVV10 relaxation, 3 runs (spin-polarised): from 14 s (11 atoms, 108 k-points, 2 steps) to 21 s (22 atoms, 54 k-points, 2 steps) on 16 vCPUs (AMD EPYC), summing to 52 s.", "Our DFT code, r²SCAN+rVV10 single point with band energies, 3 runs (11 atoms, 108 k-points, spin-polarised): from 16 s (bands at 130 k-points) to 20 s (bands at 90 k-points) on 16 vCPUs (AMD EPYC), summing to 52 s."]}}